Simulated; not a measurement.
{"series": "A free film of polar orthorhombic (Pmn2₁) HfO2 with (101) faces, 6 layers of cations thick, at its crystal's own lattice, with both faces ended alike", "what_changes": "the ending", "about": "These values are gathered from the members' own records, and the series may have further members that aren't given here. A pair of members is compared in the methods that have both. The methods disagree on it if two put it in opposite orders, each by more than any stated margin, and it's otherwise too close to tell if one is within that margin. Signs are counted likewise. A percentage is null where the mean size is within the margin. Agreement between methods doesn't show that they're right.", "quantities": [{"quantity": "the film's gap, in eV", "methods_and_checks": [{"for": ["bare"], "about": "Single points, in VASP unless another code is named, on r²SCAN+rVV10 structures that the learned potential PET-MAD searched, at 0 K with static nuclei. One-shot HSE06 is HSE06's energy and levels on r²SCAN+rVV10's orbitals, without self-consistency. The crystals' ionisation energies in HSE06, one-shot or self-consistent, against 9 from photoemission on oxides and GaN: 7% off on average (our mark is 10%), and 3 are too large in size; the changes between them are 71% off (mark 50%), and 24 of 27 go the right way. This missed our marks. A search with twice the effort, from another seed, found a lower form, by over 0.02 J/m², in 0 of 40 bare films that keep their phase. The largest gain was 0.00 J/m², or 0% of their mean surface energy. The records give the forms so found, but a film with no such start may have missed as much. One-shot gaps are wider than self-consistent ones by 10% in TiO2, 32% in CeO2, and within 5% of them in our other compounds that had both."}, {"for": ["1 × (H2O taken up) on each face", "2 × (H2O taken up) on each face"], "about": "Single points, in VASP unless another code is named, on r²SCAN+rVV10 structures that the learned potential PET-MAD searched, at 0 K with static nuclei. One-shot HSE06 is HSE06's energy and levels on r²SCAN+rVV10's orbitals, without self-consistency. The crystals' ionisation energies in HSE06, one-shot or self-consistent, against 9 from photoemission on oxides and GaN: 7% off on average (our mark is 10%), and 3 are too large in size; the changes between them are 71% off (mark 50%), and 24 of 27 go the right way. This missed our marks. A search with twice the effort, from another seed, found a lower form, by over 0.02 J/m², in 3 of 34 films with an ending or moved ions that keep their phase. The largest gain was 0.09 J/m², or 8% of their mean surface energy. The records give the forms so found, but a film with no such start may have missed as much. With hydrogen on the faces, the levels depend on which of several nearly tied arrangements is lowest. In 33 of our first 94 watered films with several forms, those within 0.1 eV of each other differed by over 0.5 eV in the vacuum's step, and by up to 1.9 eV, or 30% of an ionisation energy. One-shot gaps are wider than self-consistent ones by 10% in TiO2, 32% in CeO2, and within 5% of them in our other compounds that had both."}], "members": [{"member": "bare", "note": "It has left its phase, as it was cut.", "r²SCAN+rVV10": 4.16, "one-shot HSE06": 5.38, "HSE06": 5.25}, {"member": "1 × (H2O taken up) on each face", "note": "It has left its phase, as it was cut, and its middle fits the polar orthorhombic (Pca2₁) crystal.", "r²SCAN+rVV10": 4.76, "one-shot HSE06": 6.04, "HSE06": 5.92}, {"member": "2 × (H2O taken up) on each face", "note": "It has left its phase, as it was cut, and its middle fits the polar orthorhombic (Pca2₁) crystal.", "r²SCAN+rVV10": 4.91, "one-shot HSE06": 6.26, "HSE06": 6.13}], "agreement": {"margin": 0.05, "all methods": {"on_each_member's_sign": {"agree": 3, "disagree": 0}, "on_each_pair's_order": {"agree": 3, "disagree": 0}}, "one-shot HSE06 against r²SCAN+rVV10": {"on_each_member's_sign": {"agree": 3, "disagree": 0}, "on_each_pair's_order": {"agree": 3, "disagree": 0}, "mean_difference": 1.28, "mean_absolute_difference_as_percent_of_the_mean_size": 27.8, "mean_absolute_difference_in_changes_between_members_as_percent_of_their_mean_size": 17.3}, "HSE06 against r²SCAN+rVV10": {"on_each_member's_sign": {"agree": 3, "disagree": 0}, "on_each_pair's_order": {"agree": 3, "disagree": 0}, "mean_difference": 1.16, "mean_absolute_difference_as_percent_of_the_mean_size": 25.1, "mean_absolute_difference_in_changes_between_members_as_percent_of_their_mean_size": 17.3}}}, {"quantity": "the vacuum's level beside the polarisation's negative face, over that beside its positive one, in eV", "methods_and_checks": [{"for": ["bare"], "about": "Single points, in VASP unless another code is named, on r²SCAN+rVV10 structures that the learned potential PET-MAD searched, at 0 K with static nuclei. One-shot HSE06 is HSE06's energy and levels on r²SCAN+rVV10's orbitals, without self-consistency. It hasn't been checked against measurements. A search with twice the effort, from another seed, found a lower form, by over 0.02 J/m², in 0 of 40 bare films that keep their phase. The largest gain was 0.00 J/m², or 0% of their mean surface energy. The records give the forms so found, but a film with no such start may have missed as much."}, {"for": ["1 × (H2O taken up) on each face", "2 × (H2O taken up) on each face"], "about": "Single points, in VASP unless another code is named, on r²SCAN+rVV10 structures that the learned potential PET-MAD searched, at 0 K with static nuclei. One-shot HSE06 is HSE06's energy and levels on r²SCAN+rVV10's orbitals, without self-consistency. It hasn't been checked against measurements. A search with twice the effort, from another seed, found a lower form, by over 0.02 J/m², in 3 of 34 films with an ending or moved ions that keep their phase. The largest gain was 0.09 J/m², or 8% of their mean surface energy. The records give the forms so found, but a film with no such start may have missed as much. With hydrogen on the faces, the levels depend on which of several nearly tied arrangements is lowest. In 33 of our first 94 watered films with several forms, those within 0.1 eV of each other differed by over 0.5 eV in the vacuum's step, and by up to 1.9 eV, or 30% of an ionisation energy."}], "members": [{"member": "bare", "note": "It has left its phase, as it was cut.", "r²SCAN+rVV10": 0.0, "r²SCAN": 0.0, "PBEsol": 0.0, "LDA": 0.0}, {"member": "1 × (H2O taken up) on each face", "note": "It has left its phase, as it was cut, and its middle fits the polar orthorhombic (Pca2₁) crystal.", "r²SCAN+rVV10": 0.33, "r²SCAN": 0.33, "PBEsol": 0.32, "LDA": 0.32}, {"member": "2 × (H2O taken up) on each face", "note": "It has left its phase, as it was cut, and its middle fits the polar orthorhombic (Pca2₁) crystal.", "r²SCAN+rVV10": -0.1, "r²SCAN": -0.1, "PBEsol": -0.09, "LDA": -0.09}], "agreement": {"margin": 0.05, "all methods": {"on_each_member's_sign": {"agree": 2, "disagree": 0, "too_close_to_tell": 1}, "on_each_pair's_order": {"agree": 3, "disagree": 0}}, "r²SCAN against r²SCAN+rVV10": {"on_each_member's_sign": {"agree": 2, "disagree": 0, "too_close_to_tell": 1}, "on_each_pair's_order": {"agree": 3, "disagree": 0}, "mean_difference": 0.0, "mean_absolute_difference_as_percent_of_the_mean_size": 0.0, "mean_absolute_difference_in_changes_between_members_as_percent_of_their_mean_size": 0.0}, "PBEsol against r²SCAN+rVV10": {"on_each_member's_sign": {"agree": 2, "disagree": 0, "too_close_to_tell": 1}, "on_each_pair's_order": {"agree": 3, "disagree": 0}, "mean_difference": 0.0, "mean_absolute_difference_as_percent_of_the_mean_size": 4.7, "mean_absolute_difference_in_changes_between_members_as_percent_of_their_mean_size": 4.7}, "LDA against r²SCAN+rVV10": {"on_each_member's_sign": {"agree": 2, "disagree": 0, "too_close_to_tell": 1}, "on_each_pair's_order": {"agree": 3, "disagree": 0}, "mean_difference": 0.0, "mean_absolute_difference_as_percent_of_the_mean_size": 4.7, "mean_absolute_difference_in_changes_between_members_as_percent_of_their_mean_size": 4.7}}}, {"quantity": "the film's energy over the compound's usual crystal, against free H2O at 0 K, in meV per cation", "methods_and_checks": ["Single points, in VASP unless another code is named, on r²SCAN+rVV10 structures that the learned potential PET-MAD searched, at 0 K with static nuclei. One-shot HSE06 is HSE06's energy and levels on r²SCAN+rVV10's orbitals, without self-consistency. r²SCAN+rVV10's adsorption energies of water, with no vibrations, against 10 heats measured on oxides' powders: 39% off on average (our mark is 25%), and 10 are too large in size; the changes between them are 59% off (mark 50%), and 26 of 33 go the right way. This missed our marks. r²SCAN+rVV10's adsorption energies of water and ammonia, with no vibrations, against 6 from thermal desorption off single faces of TiO2 and MgO: 24% off on average (our mark is 25%), and 5 are too large in size; the changes between them are 40% off (mark 50%), and 6 of 6 go the right way. This met our marks. r²SCAN+rVV10's surface energies with water, against 7 measured on powders: 62% off on average (our mark is 25%), and 0 are too large in size; the changes between them are 92% off (mark 50%), and 13 of 17 go the right way. This missed our marks. A search with twice the effort, from another seed, found a lower form, by over 0.02 J/m², in 3 of 34 films with an ending or moved ions that keep their phase. The largest gain was 0.09 J/m², or 8% of their mean surface energy. The records give the forms so found, but a film with no such start may have missed as much."], "members": [{"member": "1 × (H2O taken up) on each face", "note": "It has left its phase, as it was cut, and its middle fits the polar orthorhombic (Pca2₁) crystal.", "r²SCAN+rVV10": 239.0, "r²SCAN": 204.3, "PBEsol": 194.1, "LDA": 192.7, "one-shot HSE06": 208.6, "HSE06": 207.7}, {"member": "2 × (H2O taken up) on each face", "note": "It has left its phase, as it was cut, and its middle fits the polar orthorhombic (Pca2₁) crystal.", "r²SCAN+rVV10": 35.8, "r²SCAN": 41.4, "PBEsol": 19.9, "LDA": -85.5, "one-shot HSE06": 82.0, "HSE06": 80.9}], "agreement": {"margin": 3.0, "all methods": {"on_each_member's_sign": {"agree": 1, "disagree": 1}, "on_each_pair's_order": {"agree": 1, "disagree": 0}}, "r²SCAN against r²SCAN+rVV10": {"on_each_member's_sign": {"agree": 2, "disagree": 0}, "on_each_pair's_order": {"agree": 1, "disagree": 0}, "mean_difference": -14.5, "mean_absolute_difference_as_percent_of_the_mean_size": 14.7, "mean_absolute_difference_in_changes_between_members_as_percent_of_their_mean_size": 19.8}, "PBEsol against r²SCAN+rVV10": {"on_each_member's_sign": {"agree": 2, "disagree": 0}, "on_each_pair's_order": {"agree": 1, "disagree": 0}, "mean_difference": -30.4, "mean_absolute_difference_as_percent_of_the_mean_size": 22.1, "mean_absolute_difference_in_changes_between_members_as_percent_of_their_mean_size": 14.3}, "LDA against r²SCAN+rVV10": {"on_each_member's_sign": {"agree": 1, "disagree": 1}, "on_each_pair's_order": {"agree": 1, "disagree": 0}, "mean_difference": -83.8, "mean_absolute_difference_as_percent_of_the_mean_size": 61.0, "mean_absolute_difference_in_changes_between_members_as_percent_of_their_mean_size": 36.9}, "one-shot HSE06 against r²SCAN+rVV10": {"on_each_member's_sign": {"agree": 2, "disagree": 0}, "on_each_pair's_order": {"agree": 1, "disagree": 0}, "mean_difference": 7.9, "mean_absolute_difference_as_percent_of_the_mean_size": 27.9, "mean_absolute_difference_in_changes_between_members_as_percent_of_their_mean_size": 37.7}, "HSE06 against r²SCAN+rVV10": {"on_each_member's_sign": {"agree": 2, "disagree": 0}, "on_each_pair's_order": {"agree": 1, "disagree": 0}, "mean_difference": 6.9, "mean_absolute_difference_as_percent_of_the_mean_size": 27.8, "mean_absolute_difference_in_changes_between_members_as_percent_of_their_mean_size": 37.6}}}]}